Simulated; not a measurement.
{"formula": "CdSe", "space_group": "P6_3mc", "property": "point defect", "of": {"defect": "Cr on Cd's site"}, "method": {"name": "HSE06 supercell at one k-point, with the atoms relaxed from where r²SCAN+rVV10 left them after a search in PBEsol, and corrected for its size, with r²SCAN+rVV10's changes of energy in a larger supercell of 96 atoms", "program": "VASP 6.6.1, with our DFT code for the band gap and the permittivities, and pydefect 0.10.1 for the correction", "known_error": "Twelve levels of V to Ni in five semiconductors, none an oxide or halide, lay 0.2 eV too near the valence band on average and up to 0.75; those tests had no larger supercell and no relaxation in the hybrid. This method failed a later check on 3d metals on a host atom's site, though it would have passed without the cases in Ge. It missed 10 of 29 measured levels, and we allowed at most a fifth. With each missed one put at a band edge, it was off by 22% of the gap on average, and a guess of mid-gap by 22%. That leaves out 16 more, which it hadn't settled or hadn't been run for. Of the 14 in hosts other than Ge it missed 1, and was off by 9%, against that guess's 22%."}, "notes": ["Charges from +4 to −2 were calculated, in a supercell of 48 atoms whose images lie 11.1 Å apart. There, at one mean-value k-point, away from Γ, VASP relaxed 42 defect structures with PBEsol, and then, with r²SCAN+rVV10, the best at each charge that the defect held. A relaxation stops, often at its first step in the second functional, once it is predicted to gain under 4 meV more in the first or 8 meV in the second, and that gain is counted. One that runs out of steps may have up to 50 meV left. The size correction (after Kumagai and Oba) uses a static permittivity of 9.4 to 9.9 by axis.", "Where Cr has a partly filled d or f shell, its levels are less sure, since its starting structures and spins come from semilocal functionals, and a hybrid too can misplace such a shell.", "Only the nearest neighbours are listed, so longer bonds may be left out."], "caution": "Some of these results are doubtful; see the notes after them.", "structure": {"cell": {"a": 4.317, "c": 7.042}, "sites": [["Cd", "2b", "1/3", "2/3", 0], ["Se", "2b", "1/3", "2/3", 0.3757]], "relaxed_in": "r²SCAN+rVV10", "starting_structure": "a measured one from the Crystallography Open Database"}, "values": {"host_band_gap_eV": 1.58, "stable_charges": [1, 0], "transition_levels": [{"charges": "+1/0", "above_valence_band_eV": 0.41, "below_conduction_band_eV": 1.17}], "capture_of_a_carrier": {"charge_before": 1, "captures": "electron", "zero_phonon_line_eV": 1.17, "relaxation_energy_eV": 0.33, "mean_phonon_energy_meV": 23, "huang_rhys_factor": 14.7, "classical_barrier_to_nonradiative_capture_eV": 0.53, "emission_peak_if_radiative_eV": 0.84, "emission_width_at_300_K_eV": 0.32}}, "measured": ["Measured on CdSe (P63mc): defect level above the valence band 0.64 eV (for Cr, single donor (0/+))."], "ground_state": {"method": "r²SCAN+rVV10", "program": "our DFT code", "energy_above_hull_meV_per_atom": 0, "magnetic_order": "none"}, "notes_on_the_results": {"notes": ["VASP then relaxed the perfect cell and six of the defect's structures in HSE06, on the same lattice but without dispersion forces. The perfect cell's atoms hardly moved. The valence-band top is the perfect cell's highest level, moved by r²SCAN's step from its k-point to the true top, and the gap of 1.6 eV is HSE06's by our DFT code.", "With r²SCAN+rVV10, VASP also relaxed the states that are stable or nearly so in a larger supercell, of 96 atoms whose images lie 14.1 Å apart, and corrected them likewise. That changed their energies by 0.00 eV at +2, +0.10 eV at +1, +0.06 eV at 0 and −0.05 eV at −1. HSE06 wasn't run in that cell, and its energies at those charges are given the same changes.", "As the Fermi level rises through the gap, the defect's charge goes from +1 to 0. (+1/0) lies 0.41 eV above the valence-band top and 1.17 eV below the conduction-band bottom. No negative state was found to be stable in the gap (though the crossing (0/−1) lies only 0.44 eV inside the conduction band).", "Counting from the valence-band top, the study from r²SCAN+rVV10's energies, in the same gap, has (+2/+1) at 0.11 eV; (+1/0) at 0.73 eV.", "At a charge of +1, with three unpaired electrons and 89% of the atoms' spin on one Cr, it has 4 Se at 2.44 to 2.48 Å, where Cd had 4 Se at 2.64 Å. At a charge of 0, with four unpaired electrons and 95% of the atoms' spin on one Cr, it has 4 Se at 2.53 to 2.57 Å, where Cd had 4 Se at 2.64 Å.", "The defect's own relaxation in HSE06 gained 0.11 eV at +4, 0.01 eV at +2, 0.01 eV at +1, 0.01 eV at 0 and 0.03 eV at −1.", "At a charge of +1 the defect can capture an electron from the conduction-band bottom, which frees 1.17 eV. The atoms then move, by 3.4 amu^½ Å in mass-weighted distance, and give 0.33 eV to phonons, so the emission peaks at 0.84 eV. Of that relaxation, 0.09 eV is the correction for the cell's size, mostly for the ions' polarisation beyond it. The motion and its forces are only those within the cell. By the forces that set off that motion, the phonons' mean energy is 23 meV, and so the Huang–Rhys factor is 15. That makes the band 0.20 eV wide at half its height in the cold, and 0.32 eV at 300 K. The two states' parabolas cross 0.53 eV up, which is the classical barrier to capture without light. Any error in HSE06's gap passes into these energies. Stiff modes rule the phonons' mean energy, so the Huang–Rhys factor is a lower bound. This isn't the light of a transition within Cr's own d or f shells, which wasn't calculated. In our one test, HSE06 put the emission of C in GaN 0.6 eV too low.", "The functionals r²SCAN+rVV10, HSE06 and DD-RSH-CAM agree that this defect can turn positive (a donor level), but not on its charges: in r²SCAN+rVV10 it is stable at a charge of +2, +1 and 0; in HSE06 and DD-RSH-CAM at +1 and 0. A level counts here however deep it is, and needn't dope the crystal. The one level that can be compared is (+1/0): r²SCAN+rVV10, HSE06 and DD-RSH-CAM put it 46%, 26% and 5% of the way up their gaps, and differ by 41% of the gap. These results aren't independent: each hybrid starts from r²SCAN+rVV10's structures and spins and tries no other charge, and r²SCAN+rVV10 takes HSE06's band edges.", "Across a series of dopants on Cd's site in this crystal, r²SCAN+rVV10, HSE06 and DD-RSH-CAM agree on the trend of the levels that all three give as values. Among 6 dopants, 11 pairs of those levels have the same charges and lie at least 5% of the gap apart in some functional, and all three put 11 of these pairs in the same order. That leaves out any level that one of them doesn't settle, on which they may agree less. On whether a dopant can turn positive, negative, both or neither anywhere in the gap, they agree for 6 of the 6 whose stable charges all three give.", "The remaining notes are on the crystal's structure and ground state.", "At its size, the gap in r²SCAN+rVV10 is typically 20 to 40% too narrow, by our tests, and can be under half the real one."]}, "run_times": {"this_property": ["Our DFT code, r²SCAN single point, 2 runs (4 atoms): 6 s (108 k-points) and 7 s (486 k-points) on 4 vCPUs (AMD EPYC).", "Our DFT code, r²SCAN single point with band energies, 3 runs (4 atoms): from 5 s (108 k-points, bands at 3 k-points) to 8 s (108 k-points, bands at 64 k-points) on 4 vCPUs (AMD EPYC), summing to 20 s.", "Our DFT code, HSE06 single point (4 atoms, 196 k-points): 13 s on 16 vCPUs (AMD EPYC).", "Our DFT code, r²SCAN DFPT Γ-point phonons, permittivity and Born charges with their ground state (4 atoms, 245 k-points, 700-point k-mesh for the density and further k-points of its own for the field's response): 83 s on 4 vCPUs (AMD EPYC).", "pydefect, finite-size charge corrections, 50 runs: 1 to 4 s each on 4 vCPUs, summing to 2.0 min.", "Its runs, timed or not, include those on the perfect crystal, and the semilocal search for the defect's structures."]}}